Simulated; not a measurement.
{"formula": "RbPaNb2O8", "space_group": "P-3m1", "property": "electric field gradients and quadrupole couplings", "method": {"name": "r²SCAN", "program": "dft", "known_error": "In our tests on 74 crystals, 83 quadrupole couplings of various elements lay typically 10% from the measured ones, and within 25% four times in five, though small ones can be far off."}, "notes": ["The gradients are for atoms at rest. Vzz is the tensor's principal value of largest size. A coupling is the size of eQVzz/h, for the isotope's tabulated quadrupole moment Q (Stone, IAEA, INDC(NDS)-0833, 2021). A site's number counts its element's sites in the structure's order. The gradients are calculated with harder PAW data than usual, which can change the gradients at elements other than Pa by about a tenth.", "Spin–orbit coupling is left out, which can move the gradients at and beside Pa. In our tests it moved some heavy elements' by next to nothing, and Bi's in Bi₂Se₃ by over half.", "The remaining notes are on the crystal's structure and ground state.", "Few compounds of Pa have been made, so a missing competing phase is likelier than usual.", "Where empty 5f levels set the gap, that in r²SCAN can be far narrower than a hybrid functional's, and we haven't tested it against measurement.", "With spin–orbit coupling a gap in r²SCAN is usually too narrow, so it needn't be nearer the real one than the gap without."], "structure": {"cell": {"a": 6.075, "c": 7.694}, "sites": [["Rb", "1a", 0, 0, 0], ["Pa", "1b", 0, 0, 0.5], ["Nb", "2d", "1/3", "2/3", 0.2489], ["O", "2d", "1/3", "2/3", 0.0221], ["O", "6i", 0.1636, 0.8364, 0.3291]], "relaxed_in": "r²SCAN", "starting_structure": "a calculated one from the Alexandria database"}, "values": {"sites": {"Rb": {"Vzz_1e21_V_per_m2": -3.36, "asymmetry": 0.0, "isotope": "87Rb", "quadrupole_coupling_size_MHz": 10.8, "highest_NQR_line_MHz": 5.42}, "Pa": {"Vzz_1e21_V_per_m2": -23.9, "asymmetry": 0.0, "Vzz_axis": "along c"}, "Nb": {"Vzz_1e21_V_per_m2": -1.0, "asymmetry": 0.0, "isotope": "93Nb", "quadrupole_coupling_size_MHz": 7.76, "highest_NQR_line_MHz": 1.29}, "O1": {"Vzz_1e21_V_per_m2": -1.76, "asymmetry": 0.0, "isotope": "17O", "quadrupole_coupling_size_MHz": 1.09, "highest_NQR_line_MHz": 0.328}, "O2": {"Vzz_1e21_V_per_m2": 1.95, "asymmetry": 0.72, "isotope": "17O", "quadrupole_coupling_size_MHz": 1.21, "highest_NQR_line_MHz": 0.335}}}, "ground_state": {"method": "r²SCAN", "program": "dft", "energy_above_hull_meV_per_atom": 101, "magnetic_order": "none"}, "run_times": {"this_property": ["r²SCAN single point with electric field gradients (12 atoms, 144 k-points, 800 eV cutoff): 44 s on 4 vCPUs (Intel Xeon)."]}}